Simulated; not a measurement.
{"material": "amorphous Ta₈₄Al₁₆ oxide", "family": "optical oxide films and glasses", "design": {"base": "Ta", "second": "Al", "second_percent": 16, "third": null, "third_percent": 0, "fourth": null, "fourth_percent": 0}, "nominal_atomic_percent": {"Al": 4.79, "O": 70.06, "Ta": 25.15}, "method": "One cell of this glass, which learned potentials quenched from the melt and DFT then relaxed. One cell's values scatter about the glass's. Springs kept the hot anions from pairing. So fast a quench leaves more disorder than a real glass has, and the composition may really crystallise or unmix. VASP then calculated the cells in r²SCAN+rVV10 at one k-point, without spin. A cell counts as relaxed if no force is over 0.15 eV/Å. A learned potential proposes how the ions follow a strain or a field, and directions in which it slides are pinned. That can leave one cell's modulus a fifth too high. The moduli are Voigt's averages, an upper bound. Neighbours are counted within 1.32 times the cation's usual distance to its three nearest anions, and their means are over the cations. The mean bond length averages each kind of bond's median. The formation energy is from the elements' crystals and molecules, whose runs had their own cutoff and k-meshes, with no correction. The electrons' responses are plain r²SCAN's. The spectrum is of independent electrons on a finer mesh, with the empty bands raised by HSE06's shift. Tauc's line is fitted where α is 30,000 to 200,000 per cm, and no gap is given where it ends well below the cells' lowest transitions. The index is at 633 nm, from ε∞ in a finite field, with that spectrum's dispersion.", "check_against_measurements": {"summary": "Against measurements on dense films and bulk glasses of oxides and oxynitrides, this method's mean error, and its root-mean-square error in a change, were: density 1% low and 5% (45 cases); Young's modulus 18% low and 21% (29 cases); index 1% high and 3% (34 cases); dielectric constant κ 3% low and 37% (76 cases); Tauc gap 13% low and 23% (31 cases, and 1 with no value). Over amorphous materials of all sorts, they were 1% high and 2% for 50 bond lengths, and 1% high and 13% for 53 coordination numbers. No formation energy or thermal conductivity was compared.", "properties": {"density": {"bar": "met", "least_change_taken_as_resolved": "12%"}, "Young's modulus": {"bar": "missed, with an error in a change of 21% (23% among films), against a bar of 11% and 64% for predicting no change", "least_change_taken_as_resolved": "26%"}, "refractive index": {"bar": "missed, with an error in a change of 4.1% among films, against a bar of 3.5% and 19% for predicting no change", "least_change_taken_as_resolved": "7%"}, "dielectric constant κ": {"bar": "missed, with an error in a change of 37% (45% among films), against a bar of 15% and 90% for predicting no change", "least_change_taken_as_resolved": "57%"}, "Tauc gap": {"bar": "missed, with an error in a change of 23%, against a bar of 9% and 39% for predicting no change", "least_change_taken_as_resolved": "26%"}, "mean bond length": {"bar": "missed, with an error in a change of 2.7% among films, against a bar of 2% and 22% for predicting no change", "least_change_taken_as_resolved": "4%"}, "mean coordination number": {"bar": "missed, with an error in a change of 13% (15% among films), against a bar of 10% and 69% for predicting no change", "least_change_taken_as_resolved": "17%"}}}, "atoms_in_the_cell": {"Al": 5, "O": 70, "Ta": 25}, "density_g_per_cm3": 7.233, "youngs_modulus_gpa": 90.348, "mean_coordination": 5.333, "mean_bond_length_angstrom": 1.931, "formation_energy_ev_per_atom": -3.051, "static_dielectric_constant": 18.406, "refractive_index": 2.075, "tauc_gap_ev": 4.634, "bulk_modulus_gpa": 76.766, "shear_modulus_gpa": 34.647, "electronic_dielectric_constant": 4.133, "hse06_gap_between_levels_at_gamma_ev": 4.605, "failures": [], "structure_from_the_learned_potential": {"cubic_cell_side_angstrom": 11.105, "positions_angstrom": {"Al": [[3.103, 9.718, 4.436], [0.578, 0.852, 3.052], [4.811, 0.336, 0.018], [5.276, 10.892, 2.781], [9.477, 6.35, 3.21]], "O": [[2.542, 7.231, 6.111], [2.012, 1.87, 6.69], [7.334, 2.792, 2.383], [6.965, 4.751, 9.764], [4.994, 9.977, 10.154], [3.8, 3.247, 0.94], [10.638, 3.17, 6.296], [5.768, 4.851, 1.507], [7.714, 2.922, 5.242], [1.323, 11.081, 1.638], [10.696, 5.938, 1.835], [1.774, 1.863, 3.825], [9.049, 5.975, 5.84], [2.523, 10.805, 5.724], [3.851, 0.129, 3.816], [7.001, 8.237, 5.51], [8.864, 9.604, 3.097], [0.024, 7.286, 7.567], [2.268, 5.486, 1.562], [4.763, 7.022, 2.534], [5.53, 1.077, 1.505], [9.314, 4.581, 3.689], [8.359, 2.096, 9.927], [7.853, 7.142, 3.094], [1.066, 7.898, 1.128], [5.797, 1.364, 10.02], [2.224, 8.693, 3.197], [8.668, 0.301, 5.451], [3.645, 7.899, 0.383], [10.798, 8.338, 9.921], [7.881, 10.321, 0.473], [9.471, 5.787, 10.084], [4.557, 2.704, 3.584], [0.503, 10.077, 7.6], [6.229, 9.272, 2.742], [3.77, 0.822, 8.28], [2.423, 7.291, 9.2], [9.345, 7.894, 0.933], [8.486, 7.975, 8.342], [3.359, 3.716, 5.458], [6.63, 7.546, 0.616], [5.199, 7.28, 9.38], [5.033, 1.576, 6.014], [3.906, 5.643, 7.46], [1.231, 2.779, 0.436], [3.208, 1.05, 10.921], [5.266, 3.519, 8.156], [6.941, 0.848, 7.44], [4.082, 10.216, 1.503], [2.145, 9.86, 10.518], [4.164, 5.272, 10.456], [9.537, 8.778, 6.178], [6.453, 0.407, 3.988], [0.124, 10.715, 4.231], [8.49, 4.048, 7.718], [10.888, 7.204, 3.896], [10.485, 0.51, 11.027], [5.269, 6.033, 4.864], [9.251, 3.768, 0.583], [1.345, 4.819, 7.177], [3.204, 9.479, 7.985], [6.614, 6.112, 7.414], [1.168, 1.148, 8.969], [10.216, 1.794, 2.684], [4.509, 8.733, 4.735], [2.31, 3.6, 9.271], [9.171, 10.495, 8.801], [0.968, 5.559, 10.503], [10.605, 3.418, 9.031], [2.373, 5.896, 4.051]], "Ta": [[9.096, 3.232, 2.318], [1.741, 6.61, 7.644], [5.852, 7.754, 3.972], [1.037, 3.107, 7.988], [1.404, 1.032, 10.923], [1.291, 6.821, 2.807], [5.326, 2.988, 1.979], [8.793, 4.023, 9.696], [10.754, 6.767, 11.078], [9.093, 4.035, 5.976], [3.867, 8.624, 9.593], [5.391, 5.36, 8.751], [2.433, 4.352, 0.054], [3.229, 1.799, 4.962], [6.911, 1.238, 5.53], [2.179, 11.033, 7.584], [2.422, 9.38, 1.195], [9.606, 10.002, 4.734], [10.243, 8.898, 8.225], [8.828, 0.335, 10.329], [5.402, 1.657, 8.256], [3.595, 5.549, 5.498], [7.873, 8.72, 1.604], [5.101, 6.504, 0.785], [7.947, 7.226, 6.743]]}}, "structure_relaxed_by_dft": {"cubic_cell_side_angstrom": 10.988, "positions_angstrom": {"Al": [[3.089, 9.592, 4.481], [0.566, 0.856, 3.054], [4.764, 0.361, 10.926], [5.217, 10.768, 2.689], [9.239, 6.43, 3.003]], "O": [[2.337, 7.27, 5.95], [2.017, 1.859, 6.612], [7.313, 2.759, 2.198], [6.93, 4.713, 9.649], [4.984, 9.891, 9.981], [3.911, 3.177, 0.744], [10.588, 3.14, 6.207], [5.648, 4.846, 1.745], [7.774, 2.782, 5.057], [1.32, 0.044, 1.647], [10.872, 5.809, 2.046], [1.757, 1.863, 3.815], [9.085, 5.907, 5.889], [2.467, 10.734, 5.672], [3.823, 0.073, 3.763], [6.963, 8.222, 5.546], [8.742, 9.388, 2.947], [10.945, 7.107, 7.754], [2.831, 5.557, 1.369], [4.456, 7.165, 2.691], [5.545, 1.028, 1.409], [9.118, 4.685, 3.604], [8.306, 2.154, 9.981], [7.52, 7.031, 3.23], [1.036, 7.814, 1.2], [5.845, 1.328, 9.848], [2.16, 8.698, 3.218], [8.592, 10.974, 5.305], [3.569, 7.93, 0.254], [10.511, 8.283, 10.063], [7.78, 10.004, 0.398], [9.401, 5.806, 9.868], [4.486, 2.583, 3.495], [0.534, 9.89, 7.64], [6.112, 9.147, 2.725], [3.75, 0.833, 8.207], [2.411, 7.256, 9.116], [9.054, 7.23, 1.311], [8.301, 7.926, 8.386], [3.423, 3.612, 5.401], [6.284, 7.401, 0.653], [5.295, 7.304, 8.867], [5.06, 1.419, 5.926], [3.806, 5.663, 7.333], [1.26, 2.806, 0.444], [3.166, 1.073, 10.736], [5.218, 3.502, 7.96], [7.011, 0.876, 7.358], [4.022, 10.155, 1.416], [1.896, 9.909, 10.402], [4.242, 5.302, 10.233], [9.504, 8.602, 6.258], [6.426, 0.445, 3.812], [0.123, 10.527, 4.146], [8.386, 3.865, 7.614], [10.498, 7.518, 3.872], [10.319, 0.501, 10.952], [5.126, 5.927, 4.83], [9.292, 3.937, 0.594], [1.41, 4.805, 6.908], [3.21, 9.387, 7.841], [6.635, 5.901, 7.192], [1.123, 1.224, 8.845], [10.15, 1.847, 2.682], [4.498, 8.709, 4.924], [2.361, 3.686, 9.06], [9.079, 10.461, 8.705], [0.967, 5.476, 10.564], [10.542, 3.471, 8.899], [2.138, 5.713, 3.986]], "Ta": [[9.053, 3.285, 2.284], [1.723, 6.588, 7.55], [5.747, 7.635, 4.079], [1.039, 3.117, 7.792], [1.357, 1.015, 10.809], [1.142, 6.947, 3.0], [5.326, 2.919, 1.937], [8.753, 4.016, 9.58], [10.592, 6.652, 0.089], [9.017, 3.993, 5.89], [3.974, 8.482, 9.355], [5.416, 5.31, 8.604], [2.488, 4.265, 10.922], [3.246, 1.691, 4.894], [7.002, 1.086, 5.407], [2.15, 10.942, 7.553], [2.368, 9.306, 1.106], [9.6, 9.576, 4.566], [10.085, 8.797, 8.259], [8.656, 0.337, 10.257], [5.409, 1.641, 8.074], [3.436, 5.433, 5.448], [7.542, 8.492, 1.552], [4.663, 6.309, 1.051], [7.927, 7.175, 6.733]]}}, "run_times": ["melt and quench on the learned potential PET-MAD-S 1.6 (with VASP's single points, to correct its pressure), 5 runs (100 to 101 atoms): 7,829 to 11,068 s each on 4 vCPUs (AMD EPYC).", "r²SCAN+rVV10 relaxation in VASP, 6 runs (100 to 101 atoms): 412 to 1,042 s each on 16 vCPUs (AMD EPYC, Intel Xeon).", "r²SCAN response to a field in VASP, 4 runs (100 to 101 atoms): 1,281 to 2,159 s each on 16 vCPUs (AMD EPYC, Intel Xeon).", "r²SCAN+rVV10 force constants in VASP, 4 runs (100 to 101 atoms): 504 to 894 s each on 16 vCPUs (AMD EPYC, Intel Xeon).", "r²SCAN+rVV10 elastic constants in VASP, 6 runs (100 to 101 atoms): 626 to 2,433 s each on 16 vCPUs (AMD EPYC, Intel Xeon).", "HSE06 levels in VASP, 4 runs (100 to 101 atoms): 233 to 467 s each on 16 vCPUs (AMD EPYC).", "r²SCAN optical spectrum in VASP, 4 runs (100 to 101 atoms): 417 to 936 s each on 16 vCPUs (AMD EPYC).", "melt and quench on the learned potential PET-MAD-S 1.6 (100 atoms): 6,715 s on 4 vCPUs (AMD EPYC).", "r²SCAN response to a field in VASP (again, by damped steps, as the Born charges had missed their sum rule) (100 atoms): 4,142 s on 16 vCPUs (AMD EPYC)."]}